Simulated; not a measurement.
{"formula": "Cs2NaGaCl6", "space_group": "P-3m1", "property": "spin–orbit splittings at the band edges", "method": {"name": "r²SCAN with spin–orbit coupling", "program": "dft", "known_error": "In our tests on 11 semiconductors with no atom heavier than tellurium, r²SCAN's split-off energies were typically 5% under the measured ones (in Carrier and Wei, arXiv:cond-mat/0403409), while its gaps are usually too narrow, and its spin splittings have had only one test against measurement (Sakano et al., arXiv:1205.3005)."}, "notes": ["The bands, and so the gap, were made self-consistent with spin–orbit coupling, with no atom moved.", "The crystal has an inversion, which with time reversal keeps every level twofold, so no band's spins are split.", "The remaining notes are on the crystal's structure and ground state.", "The gap of a halide in r²SCAN+rVV10 is typically 25 to 35% too narrow, by our tests."], "caution": "The crystal's structure or ground state is in some doubt; see the notes after the results.", "values": {"r²SCAN_gap_without_the_coupling_eV": 3.93, "r²SCAN_gap_with_the_coupling_eV": 3.93, "valence_top_at": "Γ", "conduction_bottom_at": "Γ", "valence_spin_splitting_meV": 0, "valence_spin_splitting_coefficient_α_eV_Å": 0, "conduction_spin_splitting_meV": 0, "conduction_spin_splitting_coefficient_α_eV_Å": 0}, "structure": {"cell": {"a": 7.149, "c": 6.375}, "sites": [["Cs", "2d", "1/3", "2/3", 0.2546], ["Na", "1a", 0, 0, 0], ["Ga", "1b", 0, 0, 0.5], ["Cl", "6i", 0.1586, 0.8414, 0.714]], "relaxed_in": "r²SCAN+rVV10", "starting_structure": "a calculated one from the Alexandria database"}, "ground_state": {"method": "r²SCAN+rVV10", "program": "dft", "energy_above_hull_meV_per_atom": 21, "magnetic_order": "none"}, "notes_on_the_results": {"notes": ["Without the coupling, neither edge is a threefold level that lies clear of the other bands, so no split-off energy is given.", "The remaining notes are on the crystal's structure and ground state.", "Another structure of this formula, one from the Materials Project in space group Fm-3m, lies 15 meV per atom below the crystal."]}, "run_times": {"this_property": ["r²SCAN single point, 2 runs (10 atoms): 9 s (48 k-points) and 17 s (162 k-points) on 4 vCPUs (Intel Xeon).", "r²SCAN single point with band energies, 2 runs (10 atoms, 48 k-points): 10 s (bands at 3 k-points) and 19 s (bands at 39 k-points) on 4 vCPUs (Intel Xeon).", "r²SCAN+SOC single point with band energies (10 atoms, 48 k-points, with a search for the band edges over many further k-points): 15 s on 16 vCPUs (Intel Xeon).", "Together these used 7.7 vCPU-minutes."]}}